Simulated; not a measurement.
{"molecule": "In(SiH3)3", "what": "The cross section and rate for the ionisation of tris(silyl)indium by electrons, with its polarisability, in the gas", "formula": "H9InSi3", "ligands": {"SiH3": "silyl"}, "about": "Each species is calculated as one molecule in vacuum, in its lowest form found. Molecules are chosen to fill series, and some have never been made.", "series": ["The ions of M(SiH3)3, in the gas", "The ions of InX3, in the gas", "The ions of InMe₃₋ₙ(SiH3)ₙ, in the gas", "The ions of In(SiH3)ₙ, in the gas"], "method": {"structure": "The lowest form found of the neutral, a singlet, from starts that the learned potential OrbMol-v2 proposed. It was relaxed in ωB97X-D3(BJ), in PySCF.", "cross_section": "The binary-encounter-Bethe (BEB) model of Kim and Rudd (Phys. Rev. A 50, 3954), a formula with no fitted constant, on the binding and kinetic energies of Hartree–Fock orbitals from PySCF 2.15.1. Those are in def2-TZVP. The level with the largest share (97%) of the orbital that ωB97X-D3(BJ)'s ion lacks is moved to ωB97M-V's vertical ionisation energy, as is any that lies above that, and the others keep Hartree–Fock's energies, which are often too deep. The rates depend strongly on those levels, so they're rougher than the peak. It's the total over all the ions that a collision gives, but leaves out excitation followed by autoionisation. Orbitals of like energies are listed together. Atoms beyond Ne have that basis uncontracted, and SBKJC core potentials, after Huo and Kim (Chem. Phys. Lett. 319, 576). Ionisation from those cores is left out.", "on_G₀W₀'s_levels": "The same sum, on ωB97X-D3(BJ)'s orbitals in that basis, with their binding energies from PySCF's G₀W₀ (density-fitted, by analytic continuation), and with no level moved. Each estimates a band of the photoelectron spectrum, without spin–orbit coupling, though beyond about 20 eV a real band often breaks up into satellites. Levels that DFT puts deeper than 40 eV only keep DFT's energies, and are marked so. A level's make-up is Löwdin's, in the free atoms' orbitals.", "dipole_and_polarisability": "ωB97M-V without its VV10 term, in PySCF, with all electrons in x2c-TZVPPall and diffuse functions. The polarisability is the electronic part alone, from the dipole in small static fields."}, "checks_against_measurements": ["On 13 measured peak cross sections of main-group molecules (etchants, CO2 and halides of Si, Ga, Ge and Sn), BEB on Hartree–Fock's levels is off by a mean of 1.54 Å² (20.6%), and it misses the limits that were set beforehand (20% in values, 50% in their differences, and 85% of those with the right sign). Its mean signed error is -9.8%, and its largest is 3.71 Å². Its differences between related molecules are 38% off, and 10 of the 11 that are clearly not zero have the right sign. On those 13, BEB on G₀W₀'s levels is off by 22.7%, and misses the limits too. On 7 more (alcohols, oxides of nitrogen and C2H2), which are too few to judge, the two are off by 12.5% and 20.6%, or 16.1% and 19.5% with a rough value for SiMe4.", "The rates, and the cross sections away from the peak, aren't checked.", "On 240 measured photoelectron bands up to 20 eV, of 50 small closed-shell molecules with no metal (matched in order), G₀W₀ is off by a mean of 0.24 eV (1.6%) and at most 1.0 eV, which passes the limit of 3% that was set beforehand. On 58 measured first bands of closed shells, many with heavy atoms, G₀W₀ is off by a mean of 0.15 eV (1.3%) and at most 0.5 eV, which passes the limit of 3% that was set beforehand. Radicals' aren't checked.", "On 16 measured polarisabilities (of hydrides, halides, three metallocenes and OsO4), ωB97M-V is off by a mean of 0.31 Å³ (3.6%), which passes the limit of 6% that was set beforehand, as do its trends. It had no case like this one, so this counts as unchecked."], "vertical_ionisation_energy_eV": {"ωB97M-V": 8.81, "PBE0-D3(BJ)": 8.63, "r²SCAN-D4": 8.54, "B2GP-PLYP-D3(BJ)": 8.69, "CCSD(T)": 8.83}, "Hartree–Fock_orbitals_[binding_eV,kinetic_eV,electrons]": [[9.2, 16.7, 4, "moved to the ionisation energy"], [13.1, 14.3, 12], [13.6, 15.4, 2], [19.2, 9.6, 4], [19.7, 9.1, 2], [28.1, 121.5, 10], [97.6, 89.6, 6], [144.9, 59.8, 2]], "BEB_cross_section_Å²": {"10 eV": 0.618, "12 eV": 1.63, "15 eV": 4.12, "20 eV": 8.54, "30 eV": 14.1, "50 eV": 17.6, "70 eV": 17.7, "100 eV": 16.4, "200 eV": 12.3, "500 eV": 7.02, "1000 eV": 4.22}, "its_peak": {"eV": 60, "Å²": 17.8}, "BEB_rate_coefficient_for_Maxwellian_electrons_m³_per_s": {"kT = 2 eV": {"value": 8.6e-16, "with_the_methods'_highest_and_lowest_ionisation_energies": [8.5e-16, 1e-15]}, "kT = 3 eV": {"value": 5.8e-15, "with_the_methods'_highest_and_lowest_ionisation_energies": [5.7e-15, 6.4e-15]}, "kT = 5 eV": {"value": 3.2e-14, "with_the_methods'_highest_and_lowest_ionisation_energies": [3.2e-14, 3.4e-14]}, "kT = 10 eV": {"value": 1.5e-13, "with_the_methods'_highest_and_lowest_ionisation_energies": [1.5e-13, 1.5e-13]}}, "on_G₀W₀'s_levels": {"G₀W₀_levels_[binding_eV,kinetic_eV,electrons,make-up]": [[9.0, 17.1, 4, "56% Si 3p, 20% In 5p"], [12.4, 14.4, 12, "57% H 1s, 39% Si 3p"], [13.1, 16.2, 2, "41% Si 3p, 40% In 5s"], [17.5, 9.9, 4, "49% Si 3s, 40% H 1s"], [17.9, 9.5, 2, "49% Si 3s, 35% H 1s"], [24.4, 120.0, 10, "99% In 4d"], [85.4, 89.9, 6, "100% In 4p", "DFT's"], [128.6, 60.5, 2, "98% In 4s", "DFT's"]], "BEB_cross_section_Å²": {"10 eV": 0.47, "12 eV": 1.43, "15 eV": 4.52, "20 eV": 9.42, "30 eV": 15.4, "50 eV": 19.0, "70 eV": 19.0, "100 eV": 17.6, "200 eV": 13.2, "500 eV": 7.5, "1000 eV": 4.51}, "its_peak": {"eV": 58, "Å²": 19.2}, "BEB_rate_coefficient_for_Maxwellian_electrons_m³_per_s": {"kT = 2 eV": 8.3e-16, "kT = 3 eV": 6e-15, "kT = 5 eV": 3.5e-14, "kT = 10 eV": 1.6e-13}, "agreement": "Its first level, at 9.02 eV, is 2% above ωB97M-V's vertical ionisation energy without its spin–orbit shift. Its peak is 8% above that on Hartree–Fock's levels, and its rate at kT = 3 eV is 3% above theirs."}, "in_ωB97M-V": {"dipole_moment_D": 0.04, "mean_polarisability_Å³": 21.1}, "atoms_in_ωB97X-D3(BJ)_Å": "In 0.000 0.000 0.000; Si -2.040 0.345 -1.487; H -3.278 -0.183 -0.847; H -1.847 -0.402 -2.764; H -2.282 1.773 -1.836; Si 1.679 1.895 0.295; H 1.038 3.026 1.025; H 2.896 1.500 1.055; H 2.121 2.417 -1.030; Si 0.382 -2.231 1.171; H 1.692 -2.812 0.759; H 0.431 -2.032 2.648; H -0.672 -3.242 0.886", "run_times": ["ωB97X-D3(BJ) relaxations of a neutral species, with its vibrations, and its single points in four functionals and with spin–orbit coupling, and its ions at that structure, its Hartree–Fock orbitals and its dipole in small fields, in PySCF (13 atoms): 496 s on 8 vCPUs (AMD EPYC).", "ωB97X-D3(BJ) single points of a neutral and its cation, with the neutral's Hartree–Fock orbitals and G0W0 levels, in PySCF (13 atoms): 51 s on 4 vCPUs (AMD EPYC)."]}